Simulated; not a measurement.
{"formula": "CaMg2SnCl8", "space_group": "P2/m", "property": "orbital make-up of the electronic states", "method": {"name": "r²SCAN+rVV10, with Löwdin's projections of the states", "program": "our DFT code", "known_error": "In our tests on 61 crystals, our DFT code and VASP agreed within 0.05 eV on a centre and 1 point on a share nine times in ten, but another choice of orbitals often changes a share by 10 to 60% of itself, and typically moves a centre by 0.1 eV, or by 0.3 for an early metal's d and 0.7 for a metal's p."}, "notes": ["Our DFT code projects the states on free atoms' orbitals, made orthogonal by Löwdin's method, and our own script averages over energy, so counts and shares are approximate.", "A shell's centre is the mean energy of the middle 80% of its filled states, over all its element's atoms, and its marks are the means around their 10% and 90% points. Its count includes its share of the bonds, so a formally empty shell has one too.", "Energies are from the valence-band top, and states are counted down to −17 eV. A shell may have gaps between its marks, so its centre is a mean and needn't be a level. Weight in a distant band can pull a mark far out, and the centre too.", "The shares of the highest filled and the lowest empty state are means over any states that are degenerate with them. Those within 0.3 eV can differ, since a flatter band nearby can outweigh that state.", "The rest of the states lies in shells that aren't named, such as most elements' outer s, or in no orbital, as between the atoms. Most metals' empty p shells aren't projected on, so their neighbours' counts and shares take in part of that weight.", "The empty d shell of Ca is projected on for the shares, and not for the counts.", "The d shell of Ca is wide enough to take in part of the neighbours' states, so its weight in the filled states can be too high.", "These states are calculated without spin–orbit coupling, which would split Sn 5p.", "The remaining notes are on the crystal's structure and ground state.", "The gap of a halide in r²SCAN+rVV10 is typically 25 to 35% too narrow, by our tests."], "values": {"filled_shells": {"Sn 5s": {"electrons_per_atom": 2.0, "centre_eV": -4.5, "lower_mark_eV": -7.6, "upper_mark_eV": -0.2}, "Sn 5p": {"electrons_per_atom": 1.3, "centre_eV": null, "lower_mark_eV": null, "upper_mark_eV": -2.8}, "Cl 3p": {"electrons_per_atom": 5.7, "centre_eV": -2.86, "lower_mark_eV": -4.3, "upper_mark_eV": -1.7}}, "shares_within_0.3_eV_of_the_valence_band_top_percent": {"Cl 3p": 63, "Sn 5s": 34, "Ca 3d": 1, "the rest": 3}, "shares_within_0.3_eV_of_the_conduction_band_bottom_percent": {"Sn 5p": 59, "Cl 3p": 14, "Ca 3d": 6, "the rest": 21}, "shares_of_the_highest_filled_state_percent": {"Cl 3p": 65, "Sn 5s": 33, "the rest": 2}, "shares_of_the_lowest_empty_state_percent": {"Sn 5p": 59, "Cl 3p": 12, "the rest": 28}}, "structure": {"cell": {"a": 6.029, "b": 7.796, "c": 6.343, "beta": 90.34}, "sites": [["Ca", "1a", 0, 0, 0], ["Mg", "2l", 0.5, 0.2468, 0.5], ["Sn", "1b", 0, 0.5, 0], ["Cl", "2m", 0.2741, 0, 0.6515], ["Cl", "2n", 0.2786, 0.5, 0.6413], ["Cl", "4o", 0.2624, 0.2411, 0.1768]], "relaxed_in": "r²SCAN+rVV10", "starting_structure": "a calculated one from the Alexandria database"}, "ground_state": {"method": "r²SCAN+rVV10", "program": "our DFT code", "energy_above_hull_meV_per_atom": 55, "magnetic_order": "none"}, "notes_on_the_results": {"notes": ["Part of Sn 5p lies far down, among the s bands, which pull its lower mark down to −15.1 eV, and can pull its centre too, which comes out at −5.58 eV, so neither is given as a value."]}, "run_times": {"this_property": ["Our DFT code, r²SCAN+rVV10 single point with density of states, 2 runs (12 atoms, 4×4×4 k-mesh, 567-point k-mesh for the density of states): 28 to 41 s each on 16 vCPUs (Intel Xeon).", "Of these, the runs added for the analysis of the shells (methods run: r²SCAN+rVV10) used 11 vCPU-minutes.", "Of these, the runs added for the analysis of the band edges (methods run: r²SCAN+rVV10) used 7.5 vCPU-minutes.", "A calculation may also rest on runs that weren't added for it."]}}